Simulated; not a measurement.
{"formula": "Y3WB7", "space_group": "Cmcm", "property": "relaxed structure and formation energy", "method": {"name": "r²SCAN", "program": "dft", "known_error": "On alloys and other crystals with few anions or none in our tests, it missed measured formation enthalpies by 0.05 eV per atom and volumes by 1.5% on average."}, "notes": ["A learned potential took the relaxation's first steps, and DFT finished it. No distortion of lower symmetry was looked for, except any that an order of spins or orbitals brings, so the crystal may be unstable against one.", "The values with spin–orbit coupling rest on a further run, with no atom moved. All the others leave it out.", "The hull is built from a list of measured and predicted phases of these elements, in the same method. Most of those were relaxed by a learned potential and then loosely by DFT, which in a few left the potential's cell as it was.", "In our tests the cohesive energies of 22 transition metals missed by 0.4 eV per atom on average, and a compound carries its elements' errors in proportion.", "The states at the Fermi level are averaged over about 0.1 eV.", "A label such as Y1 counts that element's sites, in the structure's order.", "Our list of phases has no other structure of this formula, so none was compared."], "structure": {"cell": {"a": 3.468, "b": 15.998, "c": 9.484}, "sites": [["Y", "4c", 0, 0.2436, 0.25], ["Y", "8f", 0, 0.1066, 0.5602], ["W", "4c", 0, 0.0536, 0.25], ["B", "4c", 0, 0.4563, 0.25], ["B", "8f", 0, 0.2724, 0.5338], ["B", "8f", 0, 0.3655, 0.6474], ["B", "8f", 0, 0.4802, 0.5924]], "relaxed_in": "r²SCAN", "before_relaxation": {"source": "a measured one from the Crystallography Open Database", "space_group": "Cmcm", "cell": {"a": 3.467, "b": 15.952, "c": 9.475}, "sites": [["Y", "4c", 0, 0.2414, 0.25], ["Y", "8f", 0, 0.1061, 0.5561], ["W", "4c", 0, 0.0518, 0.25], ["B", "4c", 0, 0.456, 0.25], ["B", "8f", 0, 0.274, 0.523], ["B", "8f", 0, 0.367, 0.648], ["B", "8f", 0, 0.481, 0.592]]}}, "values": {"formation_energy_eV_per_atom": -0.637, "energy_above_hull_meV_per_atom": 0, "cohesive_energy_eV_per_atom": 6.42, "band_gap_eV": 0.0, "states_at_fermi_level_per_eV_per_atom": 0.12, "unenhanced_sommerfeld_coefficient_mJ_per_K2_per_mol_of_atoms": 0.29, "density_g_per_cm3": 6.64, "volume_Å3_per_atom": 11.96, "magnetic_order": "none", "formation_energy_with_spin_orbit_eV_per_atom": -0.631, "band_gap_with_spin_orbit_eV": 0.0, "states_at_fermi_level_with_spin_orbit_per_eV_per_atom": 0.13, "dimensions_of_bonding": 3, "is_polar": false, "nearest_neighbours_Å": {"B–B": 1.81, "W–B": 2.33, "Y–B": 2.65}, "neighbours": {"Y1": "11 B (10 at 2.65 to 2.73 and 1 at 3.40 Å), 1 W at 3.04 Å and 8 Y (4 at 3.46, 2 at 3.47 and 2 at 3.67 Å)", "Y2": "11 B at 2.65 to 2.75 Å, 2 W at 3.06 and 3.13 Å and 7 Y at 3.46 to 3.67 Å", "W": "10 B (2 at 2.33, 4 at 2.35 and 4 at 2.37 Å), 5 Y (1 at 3.04, 2 at 3.06 and 2 at 3.13 Å) and 2 W at 3.47 Å", "B1": "2 B at 1.81 Å (112° apart), 2 W at 2.33 Å and 5 Y (4 at 2.69 and 1 at 3.40 Å)", "B2": "3 B (1 at 1.84 and 2 at 1.98 Å) and 6 Y at 2.67 to 2.75 Å", "B3": "3 B (1 at 1.84, 1 at 1.91 and 1 at 1.95 Å), 2 W at 2.37 Å and 4 Y (2 at 2.65 and 2 at 2.66 Å)", "B4": "3 B (1 at 1.81, 1 at 1.86 and 1 at 1.91 Å), 2 W at 2.35 Å and 4 Y (2 at 2.65 and 2 at 2.68 Å)"}, "lowest_mixture_of_other_formulas": [{"formula": "YB2", "space_group": "P6/mmm", "share_of_atoms": 0.545, "formation_energy_eV_per_atom": -0.629, "structure_is_from": "the Materials Project"}, {"formula": "YWB3", "space_group": "P2_1/m", "share_of_atoms": 0.455, "formation_energy_eV_per_atom": -0.61, "structure_is_from": "OQMD"}], "energy_above_that_mixture_meV_per_atom": -17}, "measured": ["Measured at an unlisted temperature: a = 3.467 Å, b = 15.952 Å and c = 9.475 Å (Izvestiya Akademii Nauk SSSR, Neorganicheskie Materialy 28, 2092, 1992; COD 1511687). The relaxed volume is 0.4% larger. In the measured cell, the relaxed fractional coordinates put every atom within 0.11 Å of its measured place.", "Measured: volume 11.91 Å³/atom (diffraction)."], "notes_on_the_results": {"notes": ["The formation energy is relative to hcp Y (ferromagnetic in r²SCAN, unlike the real metal; the moments lower it by about 40 meV per atom), bcc W and α-rhombohedral B.", "The relaxed crystal is itself among the listed phases, one from the Materials Project, and the Materials Project or the COD lists a sample in its space group.", "No lower state came from starting with parallel spins.", "It has no gap, as the valence and conduction bands overlap, by at least 0.25 eV.", "With spin–orbit coupling it has no gap, as the valence and conduction bands overlap by at least 0.23 eV. Without it there is none, as they overlap by at least 0.25 eV. The two overlaps come from different k-points, so a change in them needn't all be the coupling's."]}, "run_times": {"relaxation_and_ground_state": ["r²SCAN single point, 2 runs (22 atoms): 8 s (144 k-points, light settings) and 25 s (40 k-points, spin-polarised) on 4 vCPUs (AMD EPYC).", "r²SCAN single point, 3 runs (22 atoms): from 10 s (432 k-points) to 29 s (144 k-points, spin-polarised, light settings) on 16 vCPUs (AMD EPYC), summing to 51 s.", "r²SCAN relaxation (22 atoms, 192 k-points, 8 steps): 53 s on 16 vCPUs (AMD EPYC).", "r²SCAN single point with band energies, 4 runs (22 atoms, 192 k-points): from 8 s (bands at 21 k-points) to 35 s (bands at 528 k-points) on 16 vCPUs (AMD EPYC), summing to 69 s.", "r²SCAN single point with density of states (22 atoms, 81 k-points, 648-point k-mesh for the density of states): 12 s on 16 vCPUs (AMD EPYC).", "r²SCAN+SOC single point with density of states (22 atoms, 81 k-points, 648-point k-mesh for the density of states): 3.0 min on 16 vCPUs (AMD EPYC).", "r²SCAN+SOC single point with band energies (22 atoms, 81 k-points, bands at 14 k-points): 51 s on 16 vCPUs (AMD EPYC).", "Together these used 1.9 vCPU-hours."]}}